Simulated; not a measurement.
{"formula": "GdFe2", "space_group": "Fd-3m", "property": "relaxed structure and ground state", "method": {"name": "LAK", "program": "VASP 6.6.1", "in_general": "The crystal is relaxed with density functional theory in VASP, a plane-wave PAW code, using LAK, a meta-GGA functional, with spin. DFT starts from a learned potential's guess (PET-MAD or PET-OMat) where that lies near the starting structure, and from the starting structure too where the guess goes far. A few collinear magnetic orders are tried wherever a moment survives, and the relaxation keeps the starting symmetry unless such an order lowers it. All this is at 0 K, for perfectly ordered crystals, without zero-point energy, spin–orbit coupling, a Hubbard U or long-range dispersion forces. VASP gives the energies, forces and stresses, and our own optimiser moves the atoms and the cell, with the stress corrected for the finite cutoff."}, "structure": {"origin_choice": 2, "cell": {"a": 7.603}, "sites": [["Gd", "8a", 0.125, 0.125, 0.125], ["Fe", "16d", 0.5, 0.5, 0.5]], "relaxed_in": "LAK", "starting_structure": "a calculated one from the Materials Project", "before_relaxation": {"space_group": "Fd-3m", "origin_choice": 2, "cell": {"a": 7.38}, "sites": [["Gd", "8a", 0.125, 0.125, 0.125], ["Fe", "16d", 0.5, 0.5, 0.5]]}}, "values": {"volume_Å3_per_atom": 18.31, "density_g_per_cm3": 8.13, "formation_energy_eV_per_atom": 0.041, "band_gap_eV": 0.0, "magnetic_order": "ferrimagnetic", "net_spin_moment_μB_per_formula_unit": 3.61, "largest_atomic_spin_moment_μB": 7.81}, "notes_on_the_results": {"notes": ["Relaxed GdFe₂: space group Fd-3m, 6 atoms in the primitive cell, 18.31 Å³ per atom, 8.13 g/cm³", "Neighbours: Gd has 12 Fe at 3.15 Å and 4 Gd at 3.29 Å. Fe has 6 Fe at 2.69 Å and 6 Gd at 3.15 Å [icosahedron].", "Formation energy: 0.041 eV per atom, from ferromagnetic hcp Gd (space group P6_3/mmc) and ferromagnetic bcc Fe (space group Im-3m).", "Magnetism: ferrimagnetic, with a net moment of 3.61 μB per formula unit (μ₀M = 0.767 T). Spins are parallel out to 2.69 Å, and opposed in all of the Fe–Gd pairs at 3.15 Å and in none of the Gd–Gd pairs at 3.29 Å. The moments within atomic spheres, whose radii are about 0.4 of each atom's shortest bond and so grow with it, are Gd 7.81, Fe −2.91 μB.", "This is the lowest state found from 12 collinear starts. On the structure relaxed from parallel spins, rougher runs with fewer k-points give the states these energies in meV per Gd or Fe atom, by the share of pairs that are opposed: this order (none of Fe–Fe at 2.69 Å, none of Gd–Gd at 3.29 Å and all of Fe–Gd at 3.15 Å), −258; none of Fe–Fe at 2.69 Å, all of Gd–Gd at 3.29 Å and half of Fe–Gd at 3.15 Å, −113; parallel, 0. With the full k-points, and relaxed only where that promised a gain, this state lies 260 meV per Gd or Fe atom below parallel spins. Relaxing this order promised next to no gain, so its structure is the one to which the parallel start relaxed. The list leaves out further states, from +4.4 up.", "Band gap (LAK): none, so it is a metal. The density of states at the Fermi level, averaged over about 0.1 eV, is 0.83 per eV per atom. Its spin polarisation is 53%, in favour of the majority spin."]}, "run_times": {"this_calculation": ["VASP, LAK single point, 14 runs (spin-polarised): from 3.1 min (6 atoms, 4×4×4 k-mesh, light settings) to 37 min (12 atoms, 108 k-points, light settings) on 4 vCPUs (AMD EPYC), summing to 3.3 h.", "VASP, LAK single point, 3 runs (12 atoms, spin-polarised): from 23 min (108 k-points, light settings) to 70 min (200 k-points) on 16 vCPUs (AMD EPYC), summing to 2.0 h.", "The learned potential PET-OMat, finite-difference Hessian to precondition DFT's relaxation, 6 runs: from 7 s to 11 s (both of those: 6 atoms) on 4 vCPUs, summing to 55 s.", "VASP, LAK relaxation, 4 runs (6 atoms, spin-polarised): from 12 min (432 k-points, 3 steps) to 38 min (6×6×6 k-mesh, 5 steps) on 16 vCPUs, summing to 82 min.", "VASP, LAK relaxation, 2 runs (12 atoms, spin-polarised): 1.8 h (96 k-points, 10 steps) and 2.5 h (200 k-points, 6 steps) on 32 vCPUs.", "VASP, LAK single point with band energies (6 atoms, 432 k-points, bands at 64 k-points, spin-polarised): 8.5 min on 16 vCPUs (Intel Xeon).", "Together these used 208 vCPU-hours."]}}